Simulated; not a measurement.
{"formula": "RbKZnSn", "space_group": "P2_1/m", "property": "relaxed structure and formation energy", "method": {"name": "r²SCAN", "program": "dft", "known_error": "On alloys and other crystals with few anions or none in our tests, it missed measured formation enthalpies by 0.05 eV per atom and volumes by 1.5% on average. Its competing phases and elements may have used any of our builds. Put on one zero, their energies agreed within 0.13 meV per atom in nine of ten, but about one magnetic run in fifty ended in another state."}, "notes": ["The values with spin–orbit coupling rest on a further run, with no atom moved. All the others leave it out.", "The hull is built from a list of measured and predicted phases of these elements, in the same method. Most of those were relaxed by a learned potential and then loosely by DFT, which in a few left the potential's cell as it was.", "The formation energy is relative to bcc Rb, bcc K, hcp Zn and grey Sn.", "Our list of phases has no other structure of this formula, so none was compared."], "caution": "Some of these results are doubtful; see the notes after them.", "structure": {"cell": {"a": 6.682, "b": 6.474, "c": 7.239, "beta": 107.27}, "sites": [["Rb", "2e", 0.4608, 0.25, 0.8252], ["K", "2e", 0.8074, 0.25, 0.4991], ["Zn", "2a", 0, 0, 0], ["Sn", "2e", 0.2255, 0.25, 0.2565]], "relaxed_in": "r²SCAN", "before_relaxation": {"source": "a calculated one from the Open Quantum Materials Database", "space_group": "P2_1/m", "cell": {"a": 6.853, "b": 6.567, "c": 7.083, "beta": 107}, "sites": [["Rb", "2e", 0.4776, 0.25, 0.8234], ["K", "2e", 0.8226, 0.25, 0.4902], ["Zn", "2a", 0, 0, 0], ["Sn", "2e", 0.2389, 0.25, 0.2555]]}}, "values": {"formation_energy_eV_per_atom": -0.242, "energy_above_hull_meV_per_atom": 0, "cohesive_energy_eV_per_atom": 1.82, "band_gap_eV": 0.52, "gap_is_direct": false, "least_direct_gap_eV": 0.68, "density_g_per_cm3": 3.43, "volume_Å3_per_atom": 37.38, "magnetic_order": "none", "formation_energy_with_spin_orbit_eV_per_atom": -0.243, "band_gap_with_spin_orbit_eV": 0.52, "least_direct_gap_with_spin_orbit_eV": 0.69, "dimensions_of_bonding": 3, "is_polar": false, "nearest_neighbours_Å": {"Zn–Sn": 2.58, "K–Sn": 3.71, "Rb–K": 3.77}, "neighbours": {"Rb": "5 K at 3.77 to 4.74 Å, 4 Zn (2 at 3.81 and 2 at 4.00 Å), 4 Sn (1 at 3.89, 1 at 3.95 and 2 at 3.99 Å) and 2 Rb at 4.05 Å", "K": "4 Sn (1 at 3.71, 2 at 3.73 and 1 at 3.76 Å), 5 Rb at 3.77 to 4.74 Å, 2 Zn at 3.83 Å and 2 K at 4.13 Å [2 more Zn at 4.48 Å]", "Zn": "2 Sn at 2.58 Å (180° apart), 2 Zn at 3.24 Å, 4 Rb (2 at 3.81 and 2 at 4.00 Å) and 2 K at 3.83 Å", "Sn": "2 Zn at 2.58 Å (78° apart), 4 K (1 at 3.71, 2 at 3.73 and 1 at 3.76 Å) and 4 Rb (1 at 3.89, 1 at 3.95 and 2 at 3.99 Å)"}, "lowest_mixture_of_other_formulas": [{"formula": "K2ZnSn", "space_group": "Cmcm", "share_of_atoms": 0.5, "formation_energy_eV_per_atom": -0.251, "structure_is_by_analogy": true}, {"formula": "Rb2ZnSn", "space_group": "Cmcm", "share_of_atoms": 0.5, "formation_energy_eV_per_atom": -0.234, "structure_is_from": "OQMD"}], "energy_above_that_mixture_meV_per_atom": 0}, "notes_on_the_results": {"notes": ["DFT reaches this structure both by itself and after a learned potential has taken the relaxation's first steps. No distortion of lower symmetry was looked for, except any that an order of spins or orbitals brings, so the crystal may be unstable against one.", "With a gap as narrow as this crystal's, r²SCAN can put the wrong valley lowest, as it does in Ge.", "No moments survive from a start with parallel spins.", "The band gap is indirect, from the zone-boundary point k = (0.5, 0, −0.5) to Γ. The least direct gap lies at Γ. Here k is in the reciprocal axes of the conventional cell.", "At its size, the gap in r²SCAN is typically 20 to 40% too narrow, by our tests, and can be under half the real one."]}, "run_times": {"relaxation_and_ground_state": ["The learned potential PET-MAD, first guess at the structure, which DFT may not use (8 atoms): 12 s on 4 vCPUs (AMD EPYC).", "r²SCAN single point, 5 runs (8 atoms): from 8 s (40 k-points) to 18 s (192 k-points) on 4 vCPUs (AMD EPYC), summing to 71 s.", "r²SCAN relaxation, 2 runs (8 atoms): 9 s (150 k-points, 2 steps) and 11 s (60 k-points, 6 steps) on 16 vCPUs (AMD EPYC).", "r²SCAN relaxation (8 atoms, 36 k-points, 4 steps): 12 s on 4 vCPUs (AMD EPYC).", "r²SCAN single point with band energies (8 atoms, 80 k-points, bands at 153 k-points): 8 s on 16 vCPUs (AMD EPYC).", "r²SCAN single point with band energies (8 atoms, 80 k-points, bands at 11 k-points): 12 s on 4 vCPUs (AMD EPYC).", "r²SCAN+SOC single point with band energies (8 atoms, 40 k-points, bands at 14 k-points): 7 s on 16 vCPUs (AMD EPYC).", "Together these used 16 vCPU-minutes."]}}